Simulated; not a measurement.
{"formula": "LiBa2LaTe4", "space_group": "P2/m", "property": "spin–orbit splittings at the band edges", "method": {"name": "r²SCAN with spin–orbit coupling", "program": "dft", "known_error": "In our tests on 11 semiconductors with no atom heavier than tellurium, r²SCAN's split-off energies were typically 5% under the measured ones (in Carrier and Wei, arXiv:cond-mat/0403409), while its gaps are usually too narrow, and its spin splittings have had only one test against measurement (Sakano et al., arXiv:1205.3005)."}, "notes": ["The bands, and so the gap, were made self-consistent with spin–orbit coupling, with no atom moved.", "The crystal has an inversion, which with time reversal keeps every level twofold, so no band's spins are split.", "The remaining notes are on the crystal's structure and ground state.", "The gap in r²SCAN+rVV10 is typically 20 to 30% too narrow, by our tests.", "With spin–orbit coupling a gap in r²SCAN+rVV10 is usually too narrow, so it needn't be nearer the real one than the gap without."], "values": {"r²SCAN_gap_without_the_coupling_eV": 1.28, "r²SCAN_gap_with_the_coupling_eV": 1.06, "valence_top_at": "Γ", "conduction_bottom_at": "Γ", "valence_spin_splitting_meV": 0, "valence_spin_splitting_coefficient_α_eV_Å": 0, "conduction_spin_splitting_meV": 0, "conduction_spin_splitting_coefficient_α_eV_Å": 0}, "structure": {"cell": {"a": 8.131, "b": 4.762, "c": 8.204, "beta": 109.09}, "sites": [["Li", "1a", 0, 0, 0], ["Ba", "1f", 0, 0.5, 0.5], ["Ba", "1g", 0.5, 0, 0.5], ["La", "1e", 0.5, 0.5, 0], ["Te", "2m", 0.2553, 0, 0.7754], ["Te", "2n", 0.2432, 0.5, 0.2247]], "relaxed_in": "r²SCAN+rVV10", "starting_structure": "a calculated one from the Alexandria database"}, "ground_state": {"method": "r²SCAN+rVV10", "program": "dft", "energy_above_hull_meV_per_atom": 73, "magnetic_order": "none"}, "notes_on_the_results": {"notes": ["Without the coupling, the valence edge at Γ has three levels within 92 meV. With it, the second pair of levels there lies 58 meV lower than the first, and the third 777 meV lower. The closest fit to one threefold level has a split-off energy of 745 meV. That doesn't count as a value, since without the coupling another level lies 602 meV lower, and the coupling here may be strong enough to mingle the two.", "Without the coupling, the conduction edge isn't a threefold level that lies clear of the other bands, so it gets no split-off energy."]}, "run_times": {"this_property": ["r²SCAN single point, 2 runs (8 atoms): 11 s (32 k-points) and 25 s (120 k-points) on 4 vCPUs (Intel Xeon).", "r²SCAN single point with band energies (8 atoms, 32 k-points, bands at 92 k-points): 10 s on 16 vCPUs (Intel Xeon).", "r²SCAN single point with band energies (8 atoms, 32 k-points, bands at 20 k-points): 14 s on 4 vCPUs (Intel Xeon).", "r²SCAN+SOC single point with band energies (8 atoms, 32 k-points, with a search for the band edges over many further k-points): 11 s on 16 vCPUs (Intel Xeon).", "Together these used 8.9 vCPU-minutes."]}}